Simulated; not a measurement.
{"formula": "Ag2BeSnS4", "space_group": "I-4", "property": "point defect", "of": {"defect": "Co on Sn's site"}, "method": {"name": "DD-RSH-CAM supercell at one k-point, with the atoms held where r²SCAN left them after a search in PBEsol, and corrected for its size", "program": "VASP 6.6.1, with our DFT code for the band gap and the permittivities, and pydefect 0.10.1 for the correction", "known_error": "Only four levels of V to Ni in semiconductors were checked, which were 0.5 eV from measured ones on average and up to 1.2."}, "notes": ["Charges from +3 to −3 were calculated, in a supercell of 48 atoms whose images lie 10.4 Å apart. There, at one mean-value k-point, away from Γ, VASP relaxed 31 defect structures with PBEsol, and then, with r²SCAN, the best at each charge that the defect held. A relaxation stops, often at its first step in the second functional, once it is predicted to gain under 4 meV more in the first or 8 meV in the second, and that gain is counted. One that runs out of steps may have up to 50 meV left. The size correction (after Kumagai and Oba) uses a static permittivity of 9.5 to 9.7 by axis.", "The remaining notes are on the crystal's structure and ground state.", "r²SCAN puts Cu's and Ag's filled d levels too high, so such a compound's gap is typically 0.6 to 1.1 eV too narrow, and can close."], "caution": "Some of these results are doubtful; see the notes after them.", "values": {"stable_charges": null, "transition_levels": null}, "structure": {"cell": {"a": 5.734, "c": 10.32}, "sites": [["Ag", "2a", 0, 0, 0], ["Ag", "2c", 0, 0.5, 0.25], ["Be", "2b", 0, 0, 0.5], ["Sn", "2d", 0, 0.5, 0.75], ["S", "8g", 0.2079, 0.2273, 0.6133]], "relaxed_in": "r²SCAN", "starting_structure": "a calculated one from the Alexandria database"}, "ground_state": {"method": "r²SCAN", "program": "our DFT code", "energy_above_hull_meV_per_atom": 2, "magnetic_order": "none"}, "notes_on_the_results": {"notes": ["VASP then ran DD-RSH-CAM on six of the defect's structures and on the perfect cell, with the atoms held. Those are the states that were stable in r²SCAN or might become so, with any other spin that lay lowest in PBEsol but that neither of the two could hold, and the hybrid hasn't tested any other charge. The valence-band top is the perfect cell's highest level, moved by r²SCAN's step from its k-point to the true top, and the gap of 2.5 eV is DD-RSH-CAM's by our DFT code. These values leave out spin–orbit coupling, which hardly changes the ground state's gap. DD-RSH-CAM's share of exact exchange falls from 100% at short range to 15% at long range, which is the inverse of the crystal's electronic permittivity, and is half way between at 0.4 Å.", "Its levels in DD-RSH-CAM aren't settled, since not every run finished soundly.", "Counting from the valence-band top, the study from r²SCAN's energies, in HSE06's gap of 2.1 eV, has (+1/0) at 0.38 eV; (0/−1) at 0.80 eV; (−1/−2) at 1.59 eV. That puts (+1/0) 1.70 eV, (0/−1) 1.27 eV and (−1/−2) 0.48 eV below HSE06's conduction-band bottom.", "These further numbers aren't settled. By DD-RSH-CAM's own states, at +2, +1, −1, −2 and −3, (+1/−1) lies 0.27 eV above the valence-band top, and (−1/−2) lies 0.95 eV above the valence-band top."]}, "run_times": {"this_property": ["Our DFT code, r²SCAN DFPT permittivity and Born charges with their ground state (8 atoms, 128 k-points, further k-points of its own for the field's response): 26 s on 16 vCPUs (AMD EPYC).", "Our DFT code, RPA@r²SCAN dielectric matrix at one q-point with its ground state (8 atoms, 4 k-points, 708 empty bands, 150 eV screening cutoff): 12 s on 16 vCPUs (AMD EPYC).", "Our DFT code, DD-RSH-CAM single point (8 atoms, 5×5×5 k-mesh): 62 s on 16 vCPUs (AMD EPYC).", "Our DFT code, DD-RSH-CAM's screened stand-in single point with band energies (8 atoms, 5×5×5 k-mesh, bands at 3 k-points): 88 s on 16 vCPUs (AMD EPYC).", "Our DFT code, r²SCAN single point (8 atoms, 4×4×4 k-mesh): 7 s on 4 vCPUs (AMD EPYC).", "Our DFT code, HSE06 single point with band energies (8 atoms, 5×5×5 k-mesh, bands at 3 k-points): 65 s on 16 vCPUs (AMD EPYC).", "Our DFT code, r²SCAN single point with band energies (8 atoms, 5×5×5 k-mesh, bands at 4 k-points): 8 s on 4 vCPUs (AMD EPYC).", "Our DFT code, r²SCAN DFPT Γ-point phonons, permittivity and Born charges with their ground state (8 atoms, 128 k-points, further k-points of its own for the field's response): 47 s on 16 vCPUs (AMD EPYC).", "pydefect, finite-size charge corrections, 43 runs: 1 to 3 s each on 4 vCPUs (AMD EPYC), summing to 91 s.", "Its runs, timed or not, include those on the perfect crystal, and the semilocal search for the defect's structures."]}}